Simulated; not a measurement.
{"formula": "K2TiSe3", "space_group": "C2/c", "property": "band gap", "method": {"name": "HSE06, without phonons or spin–orbit coupling, but for the values that name the coupling", "program": "dft", "known_error": "In our tests on 150 semiconductors to which it gave 1 to 4 eV, HSE06 missed the measured gap by 0.3 eV on average, and was up to about 1 eV too narrow in ionic ones."}, "notes": ["Coordinates of k are in the reciprocal axes of the conventional cell."], "values": {"band_gap_eV": 1.76, "gap_type": "indirect", "valence_top_at": "Γ", "conduction_bottom_at": "zone-boundary point k = (1, 0, 0)", "least_direct_gap_eV": 1.81, "least_direct_gap_at": "zone-boundary point k = (1, 0, 0)", "band_gap_with_spin_orbit_eV": 1.75}, "structure": {"cell": {"a": 11.978, "b": 8.61, "c": 6.844, "beta": 95.26}, "sites": [["K", "8f", 0.1569, 0.1683, 0.2047], ["Ti", "4e", 0, 0.5848, 0.25], ["Se", "4e", 0, 0.8558, 0.25], ["Se", "8f", 0.1422, 0.4754, 0.4994]], "relaxed_in": "r²SCAN+rVV10", "starting_structure": "a calculated one, made by putting other elements into a structure from the Materials Project or the Crystallography Open Database and relaxing it with the learned potential PET-OMat"}, "ground_state": {"method": "r²SCAN+rVV10", "program": "dft", "energy_above_hull_meV_per_atom": 0, "band_gap_eV": 1.16, "magnetic_order": "none"}, "notes_on_the_results": {"notes": ["The gap with spin–orbit coupling is HSE06's, less the 0.01 eV that the coupling takes from the gap in r²SCAN on this structure."]}, "run_times": {"this_property": ["HSE06 single point with band energies (12 atoms, 50 k-points, bands at 2 k-points): 28 s on 16 vCPUs (Intel Xeon).", "r²SCAN single point (12 atoms, 30 k-points): 13 s on 4 vCPUs (Intel Xeon).", "r²SCAN single point (12 atoms, 147 k-points): 12 s on 16 vCPUs (Intel Xeon).", "r²SCAN single point with band energies (12 atoms, 30 k-points, bands at 77 k-points): 10 s on 16 vCPUs (Intel Xeon).", "r²SCAN single point with band energies, 2 runs (12 atoms, 30 k-points): 18 s (bands at 8 k-points) and 35 s (bands at 29 k-points) on 4 vCPUs (Intel Xeon).", "r²SCAN+SOC single point with band energies (12 atoms, 30 k-points, with a search for the band edges over many further k-points): 31 s on 16 vCPUs (Intel Xeon).", "Together these used 26 vCPU-minutes.", "Of these, the runs added for a study of the band edges with spin–orbit coupling (methods run: r²SCAN, r²SCAN+SOC) used 19 vCPU-minutes.", "A calculation may also rest on runs that weren't added for it."]}}